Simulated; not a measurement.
{"formula": "Na2TlGdO4", "space_group": "Fmmm", "property": "relaxed structure and formation energy", "method": {"name": "r²SCAN", "program": "our DFT code", "known_error": "On oxides and halides in our tests, it missed measured formation enthalpies by 0.07 eV per atom and volumes by 1% on average. Its competing phases and elements may have used any of our builds. Put on one zero, their energies agreed within 0.13 meV per atom in nine of ten, but about one magnetic run in fifty ended in another state."}, "notes": ["A learned potential took the relaxation's first steps, and DFT finished it. No distortion of lower symmetry was looked for, except any that an order of spins or orbitals brings, so the crystal may be unstable against one.", "The values with spin–orbit coupling rest on a further run, with no atom moved and the spins started along c. All the others leave it out. In our tests on six compounds, our DFT code and VASP differed by 0.01 eV per atom on average in the coupling's effect on the formation energy.", "The hull is built from a list of measured and predicted phases of these elements, in the same method. Most of those were relaxed by a learned potential and then loosely by DFT, which in a few left the potential's cell as it was.", "Without spin–orbit coupling, which lowers free atoms of Tl, Pb, Bi and Po, the cohesive energy is too high.", "A label such as Na1 counts that element's sites, in the structure's order.", "Our list of phases has no other structure of this formula, so none was compared.", "The gap in r²SCAN is typically 20 to 30% too narrow, by our tests.", "r²SCAN can choose the wrong magnetic order, or give one to a crystal that really has none."], "values": {"formation_energy_eV_per_atom": -2.054, "energy_above_hull_meV_per_atom": 28, "cohesive_energy_eV_per_atom": 4.51, "band_gap_eV": 1.25, "gap_is_direct": true, "least_direct_gap_eV": 1.25, "density_g_per_cm3": 7.1, "volume_Å3_per_atom": 13.78, "magnetic_order": "antiferromagnetic", "kind_of_order_is_decided_in_this_method": true, "net_moment_μB_per_formula_unit": 0.0, "formation_energy_with_spin_orbit_eV_per_atom": -2.043, "band_gap_with_spin_orbit_eV": 1.21, "dimensions_of_bonding": 3, "is_polar": false, "nearest_neighbours_Å": {"Gd–O": 2.25, "Tl–O": 2.27, "Na–O": 2.43}, "neighbours": {"Na1 and Na2": "6 O at 2.43 to 2.52 Å [NaO₆ octahedron, angles 84 to 101°]", "Tl": "6 O (4 at 2.27 and 2 at 2.42 Å) [TlO₆ octahedron, angles 85 to 95°]", "Gd": "6 O (2 at 2.25, 2 at 2.35 and 2 at 2.39 Å) [GdO₆ octahedron, angles 83 to 94°]", "O1": "2 Gd at 2.39 Å, 2 Tl at 2.42 Å and 2 Na at 2.49 Å", "O2": "2 Gd at 2.25 Å and 4 Na at 2.43 Å", "O3": "2 Tl at 2.27 Å, 1 Gd at 2.35 Å and 3 Na (2 at 2.50 and 1 at 2.52 Å)"}, "shortest_distances_of_other_pairs_Å": {"Na–Na": 3.09, "Gd–Gd": 3.36, "Tl–Tl": 3.36, "Na–Gd": 3.36, "Na–Tl": 3.39, "Tl–Gd": 3.4}, "lowest_mixture_of_other_formulas": [{"formula": "NaGdO2", "space_group": "I4_1/amd", "share_of_atoms": 0.5, "formation_energy_eV_per_atom": -2.952, "structure_is_from": "the Materials Project"}, {"formula": "NaTlO2", "space_group": "R-3m", "share_of_atoms": 0.5, "formation_energy_eV_per_atom": -1.212, "structure_is_from": "the Materials Project"}], "energy_above_that_mixture_meV_per_atom": 28}, "structure": {"cell": {"a": 6.724, "b": 9.683, "c": 13.542}, "sites": [["Na", "8e", 0.25, 0.25, 0], ["Na", "8i", 0, 0, 0.1141], ["Tl", "8f", 0.25, 0.25, 0.25], ["Gd", "8i", 0, 0, 0.3759], ["O", "8d", 0.25, 0, 0.25], ["O", "8g", 0.2786, 0, 0], ["O", "16m", 0, 0.2418, 0.363]], "relaxed_in": "r²SCAN", "before_relaxation": {"source": "a calculated one, made by putting other elements into a structure from the Materials Project or the Crystallography Open Database and relaxing it with the learned potential PET-OMat", "space_group": "Fmmm", "cell": {"a": 6.805, "b": 9.88, "c": 13.645}, "sites": [["Na", "8e", 0.25, 0.25, 0], ["Na", "8i", 0, 0, 0.1143], ["Tl", "8f", 0.25, 0.25, 0.25], ["Gd", "8i", 0, 0, 0.3754], ["O", "8d", 0.25, 0, 0.25], ["O", "8g", 0.2808, 0, 0], ["O", "16m", 0, 0.2393, 0.3634]]}}, "notes_on_the_results": {"notes": ["Through its 6 O, Na1 shares edges with 6 Na, 2 Tl and 4 Gd, and corners with 2 Na (Na–O–Na 171°) and 4 Tl. Through its 6 O, Na2 shares edges with 5 Na, 4 Tl and 3 Gd, and corners with 2 Na (Na–O–Na 180°) and 4 Gd. Through its 6 O, Tl shares edges with 6 Na, 2 Tl and 4 Gd, and corners with 4 Na and 2 Tl (Tl–O–Tl 180°). Through its 6 O, Gd shares edges with 7 Na, 4 Tl and 1 Gd, and corners with 4 Na and 2 Gd (Gd–O–Gd 180°).", "The formation energy is relative to bcc Na, hcp Tl, ferromagnetic hcp Gd and O₂ molecules.", "The band gap is direct, at Γ."]}, "run_times": {"relaxation_and_ground_state": ["Our DFT code, r²SCAN single point, 9 runs (16 atoms, spin-polarised): from 10 s (45 k-points) to 45 s (256 k-points) on 4 vCPUs, summing to 3.2 min.", "Our DFT code, r²SCAN single point, 9 runs (spin-polarised, light settings): from 5 s (16 atoms, 144 k-points) to 37 s (32 atoms, 64 k-points) on 16 vCPUs, summing to 1.8 min.", "Our DFT code, r²SCAN relaxation (16 atoms, 96 k-points, spin-polarised, 6 steps): 41 s on 4 vCPUs (Intel Xeon 6975P-C).", "Our DFT code, r²SCAN single point with band energies, 3 runs (16 atoms, spin-polarised): from 25 s (32 k-points, bands at 9 k-points) to 63 s (189 k-points, bands at 72 k-points) on 4 vCPUs, summing to 2.0 min.", "Our DFT code, r²SCAN+SOC single point with band energies (16 atoms, 32 k-points, bands at 9 k-points): 58 s on 4 vCPUs (Intel Xeon Platinum 8488C).", "Together these used 56 vCPU-minutes."]}}